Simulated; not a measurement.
{"formula": "KPO2F2", "space_group": "Pnma", "property": "infrared spectrum", "method": {"name": "r²SCAN, from the harmonic vibrations at Γ and the Born charges", "program": "dft", "known_error": "In our tests of r²SCAN on 200 measured infrared and Raman lines of 41 crystals, half of the frequencies were within 1.6% and nine in ten within 7%, soft ones worst, but no intensity was compared with a measurement."}, "notes": ["By symmetry, the optical modes are 11Ag + 7B1g + 11B2g + 7B3g, seen in Raman spectra alone; 10B1u + 6B2u + 10B3u, seen in infrared spectra alone; and 7Au, seen in neither.", "Only a few kinds of bond are examined in naming a mode's motion, so it may also stretch others.", "The lines are at their harmonic, transverse frequencies. Stability away from Γ wasn't calculated. Intensities are areas, averaged over directions and for a mole of the formula as it's written. A relative one has the largest as 100, and is null where symmetry forbids the line. Brackets give the direction of the field that is absorbed. Only the main shares of the kinetic energy are given.", "The remaining notes are on the crystal's structure and ground state.", "The gap in r²SCAN is typically 20 to 30% too narrow, by our tests."], "caution": "Some of these results are doubtful; see the notes after them.", "values": {"infrared_active_lines": 26, "strongest_line_cm-1": 1311, "its_intensity_km_per_mol": 578, "total_intensity_km_per_mol": 1791, "highest_polar_longitudinal_frequency_cm-1": 1369, "lines": [{"frequency_cm-1": 21, "symmetry": "B1u (∥ c)", "relative_intensity": 0, "raman_active": false, "kinetic_energy": "F 90%", "motion": "turns PO₂F₂ groups"}, {"frequency_cm-1": 21, "symmetry": "B3g", "relative_intensity": null, "raman_active": true, "kinetic_energy": "F 63%, O 30%", "motion": "turns PO₂F₂ groups"}, {"frequency_cm-1": 31, "symmetry": "B2g", "relative_intensity": null, "raman_active": true, "kinetic_energy": "F 92%", "motion": "turns PO₂F₂ groups"}, {"frequency_cm-1": 43, "symmetry": "Ag", "relative_intensity": null, "raman_active": true, "kinetic_energy": "F 66%, P 19%", "motion": "shifts PO₂F₂ groups"}, {"frequency_cm-1": 50, "symmetry": "Au", "relative_intensity": null, "raman_active": false, "kinetic_energy": "F 44%, O 41%", "motion": "turns PO₂F₂ groups"}, {"frequency_cm-1": 56, "symmetry": "B1g", "relative_intensity": null, "raman_active": true, "kinetic_energy": "O 43%, K 38%, P 17%"}, {"frequency_cm-1": 63, "symmetry": "B3u (∥ a)", "relative_intensity": 0, "raman_active": false, "kinetic_energy": "F 65%, K 20%", "motion": "turns PO₂F₂ groups"}, {"frequency_cm-1": 68, "symmetry": "Ag", "relative_intensity": null, "raman_active": true, "kinetic_energy": "K 36%, F 29%, P 18%", "motion": "shifts PO₂F₂ groups"}, {"frequency_cm-1": 76, "symmetry": "B1g", "relative_intensity": null, "raman_active": true, "kinetic_energy": "F 62%, O 31%", "motion": "turns PO₂F₂ groups"}, {"frequency_cm-1": 77, "symmetry": "B3g", "relative_intensity": null, "raman_active": true, "kinetic_energy": "F 40%, O 30%, K 28%", "motion": "turns PO₂F₂ groups"}, {"frequency_cm-1": 78, "symmetry": "B3u (∥ a)", "relative_intensity": 0, "raman_active": false, "kinetic_energy": "F 41%, O 21%, P 19%", "motion": "shifts PO₂F₂ groups"}, {"frequency_cm-1": 78, "symmetry": "B2u (∥ b)", "relative_intensity": 0, "raman_active": false, "kinetic_energy": "O 53%, F 40%", "motion": "turns PO₂F₂ groups"}, {"frequency_cm-1": 82, "symmetry": "B2g", "relative_intensity": null, "raman_active": true, "kinetic_energy": "K 71%"}, {"frequency_cm-1": 82, "symmetry": "Au", "relative_intensity": null, "raman_active": false, "kinetic_energy": "F 61%, O 17%, P 17%", "motion": "shifts PO₂F₂ groups"}, {"frequency_cm-1": 94, "symmetry": "B1u (∥ c)", "relative_intensity": 8, "raman_active": false, "kinetic_energy": "K 76%"}, {"frequency_cm-1": 95, "symmetry": "Ag", "relative_intensity": null, "raman_active": true, "kinetic_energy": "K 77%"}, {"frequency_cm-1": 96, "symmetry": "Au", "relative_intensity": null, "raman_active": false, "kinetic_energy": "O 70%, K 16%", "motion": "turns PO₂F₂ groups"}, {"frequency_cm-1": 96, "symmetry": "B1g", "relative_intensity": null, "raman_active": true, "kinetic_energy": "F 55%, O 45%", "motion": "turns PO₂F₂ groups"}, {"frequency_cm-1": 98, "symmetry": "B3g", "relative_intensity": null, "raman_active": true, "kinetic_energy": "O 70%, P 20%"}, {"frequency_cm-1": 99, "symmetry": "B3u (∥ a)", "relative_intensity": 0, "raman_active": false, "kinetic_energy": "K 69%"}, {"frequency_cm-1": 101, "symmetry": "Ag", "relative_intensity": null, "raman_active": true, "kinetic_energy": "F 38%, O 26%, K 25%"}, {"frequency_cm-1": 103, "symmetry": "B2u (∥ b)", "relative_intensity": 2, "raman_active": false, "kinetic_energy": "F 46%, O 36%, K 17%", "motion": "turns PO₂F₂ groups"}, {"frequency_cm-1": 107, "symmetry": "B2g", "relative_intensity": null, "raman_active": true, "kinetic_energy": "F 36%, O 28%, P 27%", "motion": "shifts PO₂F₂ groups"}, {"frequency_cm-1": 115, "symmetry": "B1u (∥ c)", "relative_intensity": 0, "raman_active": false, "kinetic_energy": "O 35%, P 26%, F 20%", "motion": "shifts PO₂F₂ groups"}, {"frequency_cm-1": 118, "symmetry": "B2g", "relative_intensity": null, "raman_active": true, "kinetic_energy": "K 31%, O 31%, P 23%", "motion": "shifts PO₂F₂ groups"}, {"frequency_cm-1": 124, "symmetry": "Au", "relative_intensity": null, "raman_active": false, "kinetic_energy": "K 65%, O 15%"}, {"frequency_cm-1": 129, "symmetry": "B3g", "relative_intensity": null, "raman_active": true, "kinetic_energy": "K 68%"}, {"frequency_cm-1": 134, "symmetry": "Ag", "relative_intensity": null, "raman_active": true, "kinetic_energy": "K 55%, O 21%"}, {"frequency_cm-1": 141, "symmetry": "B2u (∥ b)", "relative_intensity": 10, "raman_active": false, "kinetic_energy": "K 48%, O 35%"}, {"frequency_cm-1": 146, "symmetry": "B3u (∥ a)", "relative_intensity": 8, "raman_active": false, "kinetic_energy": "K 64%, O 18%"}, {"frequency_cm-1": 147, "symmetry": "B1g", "relative_intensity": null, "raman_active": true, "kinetic_energy": "K 62%, O 29%"}, {"frequency_cm-1": 148, "symmetry": "B1u (∥ c)", "relative_intensity": 2, "raman_active": false, "kinetic_energy": "K 73%"}, {"frequency_cm-1": 148, "symmetry": "B2g", "relative_intensity": null, "raman_active": true, "kinetic_energy": "K 89%"}, {"frequency_cm-1": 342, "symmetry": "B2u (∥ b)", "relative_intensity": 0, "raman_active": false, "kinetic_energy": "O 56%, F 44%", "motion": "bends PO₂F₂ groups"}, {"frequency_cm-1": 342, "symmetry": "Ag", "relative_intensity": null, "raman_active": true, "kinetic_energy": "F 65%, O 34%", "motion": "bends PO₂F₂ groups"}, {"frequency_cm-1": 347, "symmetry": "B1g", "relative_intensity": null, "raman_active": true, "kinetic_energy": "O 56%, F 44%", "motion": "bends PO₂F₂ groups"}, {"frequency_cm-1": 347, "symmetry": "B2g", "relative_intensity": null, "raman_active": true, "kinetic_energy": "F 66%, O 32%", "motion": "bends PO₂F₂ groups"}, {"frequency_cm-1": 351, "symmetry": "B3u (∥ a)", "relative_intensity": 0, "raman_active": false, "kinetic_energy": "F 65%, O 34%", "motion": "bends PO₂F₂ groups"}, {"frequency_cm-1": 351, "symmetry": "B1u (∥ c)", "relative_intensity": 0, "raman_active": false, "kinetic_energy": "F 66%, O 32%", "motion": "bends PO₂F₂ groups"}, {"frequency_cm-1": 355, "symmetry": "B3g", "relative_intensity": null, "raman_active": true, "kinetic_energy": "O 58%, F 42%", "motion": "bends PO₂F₂ groups"}, {"frequency_cm-1": 357, "symmetry": "Au", "relative_intensity": null, "raman_active": false, "kinetic_energy": "O 58%, F 42%", "motion": "bends PO₂F₂ groups"}, {"frequency_cm-1": 480, "symmetry": "Ag", "relative_intensity": null, "raman_active": true, "kinetic_energy": "O 48%, F 29%, P 22%", "motion": "bends PO₂F₂ groups"}, {"frequency_cm-1": 481, "symmetry": "Au", "relative_intensity": null, "raman_active": false, "kinetic_energy": "O 44%, F 32%, P 24%", "motion": "bends PO₂F₂ groups"}, {"frequency_cm-1": 481, "symmetry": "B3u (∥ a)", "relative_intensity": 18, "raman_active": false, "kinetic_energy": "O 48%, F 30%, P 23%", "motion": "bends PO₂F₂ groups"}, {"frequency_cm-1": 487, "symmetry": "B2u (∥ b)", "relative_intensity": 8, "raman_active": false, "kinetic_energy": "O 44%, F 32%, P 24%", "motion": "bends PO₂F₂ groups"}, {"frequency_cm-1": 489, "symmetry": "B3g", "relative_intensity": null, "raman_active": true, "kinetic_energy": "O 44%, F 33%, P 23%", "motion": "bends PO₂F₂ groups"}, {"frequency_cm-1": 494, "symmetry": "B1g", "relative_intensity": null, "raman_active": true, "kinetic_energy": "O 44%, F 33%, P 23%", "motion": "bends PO₂F₂ groups"}, {"frequency_cm-1": 498, "symmetry": "B1u (∥ c)", "relative_intensity": 12, "raman_active": false, "kinetic_energy": "O 49%, F 30%, P 20%", "motion": "bends PO₂F₂ groups"}, {"frequency_cm-1": 501, "symmetry": "B3u (∥ a)", "relative_intensity": 0, "raman_active": false, "kinetic_energy": "O 48%, F 31%, P 21%", "motion": "bends PO₂F₂ groups"}, {"frequency_cm-1": 503, "symmetry": "Ag", "relative_intensity": null, "raman_active": true, "kinetic_energy": "O 48%, F 32%, P 20%", "motion": "bends PO₂F₂ groups"}, {"frequency_cm-1": 506, "symmetry": "B2g", "relative_intensity": null, "raman_active": true, "kinetic_energy": "O 49%, F 35%, P 16%", "motion": "bends PO₂F₂ groups"}, {"frequency_cm-1": 507, "symmetry": "B1u (∥ c)", "relative_intensity": 0, "raman_active": false, "kinetic_energy": "O 48%, F 37%, P 15%", "motion": "bends PO₂F₂ groups"}, {"frequency_cm-1": 511, "symmetry": "B2g", "relative_intensity": null, "raman_active": true, "kinetic_energy": "O 50%, F 34%, P 16%", "motion": "bends PO₂F₂ groups"}, {"frequency_cm-1": 803, "symmetry": "Ag", "relative_intensity": null, "raman_active": true, "kinetic_energy": "F 63%, P 24%", "motion": "stretches P–F symmetrically"}, {"frequency_cm-1": 806, "symmetry": "B3u (∥ a)", "relative_intensity": 21, "raman_active": false, "kinetic_energy": "F 62%, P 28%", "motion": "stretches P–F"}, {"frequency_cm-1": 815, "symmetry": "Ag", "relative_intensity": null, "raman_active": true, "kinetic_energy": "F 55%, P 44%", "motion": "stretches P–F antisymmetrically"}, {"frequency_cm-1": 815, "symmetry": "B1u (∥ c)", "relative_intensity": 28, "raman_active": false, "kinetic_energy": "F 63%, P 22%, O 15%", "motion": "stretches P–F symmetrically"}, {"frequency_cm-1": 822, "symmetry": "B3u (∥ a)", "relative_intensity": 43, "raman_active": false, "kinetic_energy": "F 57%, P 38%", "motion": "stretches P–F"}, {"frequency_cm-1": 823, "symmetry": "B2g", "relative_intensity": null, "raman_active": true, "kinetic_energy": "F 59%, P 23%, O 18%", "motion": "stretches P–F symmetrically"}, {"frequency_cm-1": 848, "symmetry": "B2g", "relative_intensity": null, "raman_active": true, "kinetic_energy": "F 49%, P 48%", "motion": "stretches P–F antisymmetrically"}, {"frequency_cm-1": 855, "symmetry": "B1u (∥ c)", "relative_intensity": 0, "raman_active": false, "kinetic_energy": "P 50%, F 48%", "motion": "stretches P–F antisymmetrically"}, {"frequency_cm-1": 1138, "symmetry": "Ag", "relative_intensity": null, "raman_active": true, "kinetic_energy": "O 73%, P 26%", "motion": "stretches P–O symmetrically"}, {"frequency_cm-1": 1142, "symmetry": "B1u (∥ c)", "relative_intensity": 49, "raman_active": false, "kinetic_energy": "O 71%, P 28%", "motion": "stretches P–O symmetrically"}, {"frequency_cm-1": 1149, "symmetry": "B3u (∥ a)", "relative_intensity": 0, "raman_active": false, "kinetic_energy": "O 71%, P 27%", "motion": "stretches P–O symmetrically"}, {"frequency_cm-1": 1164, "symmetry": "B2g", "relative_intensity": null, "raman_active": true, "kinetic_energy": "O 68%, P 30%", "motion": "stretches P–O symmetrically"}, {"frequency_cm-1": 1307, "symmetry": "Au", "relative_intensity": null, "raman_active": false, "kinetic_energy": "O 54%, P 46%", "motion": "stretches P–O antisymmetrically"}, {"frequency_cm-1": 1311, "symmetry": "B3g", "relative_intensity": null, "raman_active": true, "kinetic_energy": "O 54%, P 46%", "motion": "stretches P–O antisymmetrically"}, {"frequency_cm-1": 1311, "symmetry": "B2u (∥ b)", "relative_intensity": 100, "raman_active": false, "kinetic_energy": "O 53%, P 47%", "motion": "stretches P–O antisymmetrically"}, {"frequency_cm-1": 1323, "symmetry": "B1g", "relative_intensity": null, "raman_active": true, "kinetic_energy": "O 53%, P 47%", "motion": "stretches P–O antisymmetrically"}]}, "structure": {"cell": {"a": 7.803, "b": 6.218, "c": 7.624}, "sites": [["K", "4c", 0.145, 0.25, 0.1396], ["P", "4c", 0.1012, 0.25, 0.6902], ["O", "8d", 0.1039, 0.0419, 0.7834], ["F", "4c", 0.2492, 0.25, 0.5501], ["F", "4c", 0.4479, 0.25, 0.9442]], "relaxed_in": "r²SCAN", "starting_structure": "a measured one from the Crystallography Open Database"}, "ground_state": {"method": "r²SCAN", "program": "dft", "energy_above_hull_meV_per_atom": 4, "magnetic_order": "none"}, "notes_on_the_results": {"notes": ["The Born charges, as means over directions and each element's atoms, are 1.20 for K, 2.94 for P, −1.22 for O and −0.85 for F. A line's dipole needn't follow from the mean Born charges, since their principal values run from −1.68 to −0.97 for O and from −1.54 to −0.49 for F.", "The lowest vibration at Γ, at 21 cm⁻¹, is too near zero to tell whether the crystal would distort."]}, "run_times": {"this_property": ["r²SCAN DFPT Γ-point phonons, permittivity and Born charges with their ground state (24 atoms, 36 k-points, further k-points of its own for the field's response): 50 s on 16 vCPUs (AMD EPYC)."]}}